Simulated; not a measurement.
{"formula": "LaAlSn", "space_group": "P-6m2", "property": "Mössbauer parameters", "of": {"nucleus": "119Sn"}, "method": {"name": "r²SCAN", "program": "dft", "known_error": "In our tests its isomer shifts missed 27 measured ones by 0.12 mm/s on average, and its splittings were typically a quarter off, and too large for tin(II)."}, "notes": ["The parameters are for atoms at rest. Velocities are for the γ ray of 23.87 keV. The splitting has the sign of eQVzz, for the excited level's tabulated quadrupole moment Q of −132 mb (Stone, IAEA, INDC(NDS)-0833, 2021).", "The isomer shift is against CaSnO₃ or SnO₂, from the density at the nucleus by a straight line that is fitted to the measured shifts of 27 sites. How well it ranks similar crystals hasn't been tested.", "Spin–orbit coupling is left out, which can move the gradients at and beside Sn. In our tests it moved some heavy elements' by next to nothing, and Bi's in Bi₂Se₃ by over half."], "structure": {"cell": {"a": 4.583, "c": 4.422}, "sites": [["La", "1a", 0, 0, 0], ["Al", "1d", "1/3", "2/3", 0.5], ["Sn", "1f", "2/3", "1/3", 0.5]], "relaxed_in": "r²SCAN", "starting_structure": "a guess, made by putting other elements into a known structure and scaling its cell"}, "values": {"sites": {"Sn": {"isomer_shift_mm_per_s": 1.66, "quadrupole_splitting_mm_per_s": 0.51, "Vzz_1e21_V_per_m2": -6.14, "asymmetry": 0, "Vzz_axis": "along c"}}}, "ground_state": {"method": "r²SCAN", "program": "dft", "energy_above_hull_meV_per_atom": 11, "magnetic_order": "none"}, "notes_on_the_results": {"notes": ["By Löwdin's projections, Sn's valence shell holds 1.18 s and 2.97 p electrons, of which the p orbital along the axis of Vzz holds 1.09 electrons, and the two across it 0.94 each on average. These counts move charge from anions to cations, so they compare only between sites with like neighbours, and to about 0.03 electron. In our tests an imbalance of under 0.2 electron followed the gradient poorly. In a few test crystals an s electron was worth about +3.6 mm/s of shift, and a p electron −0.4.", "The remaining notes are on the crystal's structure and ground state.", "The crystal lies 11 meV per atom above another structure of this formula, one built by analogy with a form of LaAlGe, in space group I4_1md."]}, "run_times": {"this_property": ["r²SCAN single point with electric field gradients (3 atoms, 25×25×25 k-mesh): 10 s on 16 vCPUs (AMD EPYC).", "r²SCAN single point with electric field gradients (3 atoms, 6,156 k-points): 20 s on 4 vCPUs (AMD EPYC).", "r²SCAN single point (3 atoms, 15×15×15 k-mesh): 20 s on 4 vCPUs (AMD EPYC).", "Together these used 5.3 vCPU-minutes."]}}